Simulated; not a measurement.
{"formula": "YTa3O9", "space_group": "P2_1/m", "property": "Seebeck coefficient against doping and temperature", "of": {"carriers": "holes"}, "method": {"name": "Boltzmann equation at a constant relaxation time, on r²SCAN's bands with spin–orbit coupling", "program": "The DFT code and BoltzTraP2 26.3.1", "known_error": "In our only tests with gaps over 1 eV in r²SCAN, on three oxides and TiCoSb, whose gaps reach 2.2 eV, it fell short of all 14 measured coefficients, typically by a third. Our checks add no k-points between the lines that a note describes, so a value can occasionally be off by several times what they show, above all where many bands cross near an edge, as in a supercell."}, "notes": ["Each mass is that of one parabolic band with as many holes and the same conductivity or Seebeck coefficient.", "The values without an axis are for grains of all orientations side by side. In so low a symmetry the axes are the conductivity's principal ones, which are found anew at each doping and temperature.", "While one sign of carrier conducts, the coefficient depends on how the relaxation time changes with energy, and not on its length. The second set of values has scattering in proportion to the density of states, which in doped crystals missed measurements by more, nearly always falling short, and sometimes had the wrong sign.", "Doping only moves the Fermi level in the static crystal's bands, which is crude at 10²¹ per cm³. Phonon drag and polarons are left out, and whether the crystal can be so doped or so heated isn't calculated.", "The remaining notes are on the crystal's structure and ground state.", "In a wide-gap oxide of Ti, V, Nb, Ta, Mo or W, the gap in r²SCAN is typically 0 to 15% below the measured edge of absorption, by our tests."], "caution": "Some of these results are doubtful; see the notes after them.", "structure": {"cell": {"a": 5.261, "b": 7.449, "c": 8.221, "beta": 92.45}, "sites": [["Y", "2e", 0.034, 0.25, 0.4351], ["Ta", "2a", 0, 0, 0], ["Ta", "4f", 0.4724, 0.0076, 0.6978], ["O", "2e", 0.0994, 0.25, 0.979], ["O", "2e", 0.3357, 0.25, 0.6546], ["O", "2e", 0.4232, 0.25, 0.3126], ["O", "4f", 0.148, 0.5641, 0.7844], ["O", "4f", 0.2589, 0.5428, 0.467], ["O", "4f", 0.3254, 0.556, 0.1196]], "relaxed_in": "r²SCAN", "starting_structure": "a calculated one from the Materials Project"}, "values": {"net_doping_per_cm3": [1e+18, 1e+19, 1e+20, 1e+21], "seebeck_coefficient_microvolt_per_K": {"300 K": [755, 556, 358, 165], "600 K": [815, 616, 418, 220], "900 K": [847, 648, 450, 251]}, "seebeck_coefficient_with_scattering_by_density_of_states_microvolt_per_K": {"300 K": [715, 516, 319, 132], "600 K": [786, 588, 390, 193], "900 K": [826, 628, 429, 232]}, "seebeck_coefficient_by_axis_microvolt_per_K": {"best conducting": {"300 K": [758, 560, 362, 168], "600 K": [820, 622, 423, 226], "900 K": [851, 653, 454, 256]}, "second": {"300 K": [741, 543, 345, 150], "600 K": [797, 598, 400, 201], "900 K": [828, 630, 431, 232]}, "third": {"300 K": [766, 567, 370, 176], "600 K": [818, 620, 421, 222], "900 K": [850, 652, 453, 255]}}, "conductivity_over_relaxation_time_1e18_per_ohm_m_s": {"300 K": [0.01, 0.1, 1.0, 9.0], "600 K": [0.0066, 0.066, 0.66, 6.1], "900 K": [0.0048, 0.048, 0.47, 4.5]}, "conductivity_over_relaxation_time_by_axis_1e18_per_ohm_m_s": {"best conducting": {"300 K": [0.02, 0.2, 2.0, 18], "600 K": [0.014, 0.14, 1.4, 13], "900 K": [0.01, 0.1, 1.0, 9.6]}, "second": {"300 K": [0.0074, 0.074, 0.73, 6.4], "600 K": [0.0043, 0.043, 0.42, 3.8], "900 K": [0.0028, 0.028, 0.28, 2.6]}, "third": {"300 K": [0.0027, 0.027, 0.27, 2.5], "600 K": [0.0019, 0.019, 0.19, 1.8], "900 K": [0.0014, 0.014, 0.14, 1.3]}}, "fermi_level_below_the_valence_band_top_eV": {"300 K": [-0.17, -0.11, -0.05, 0.02], "600 K": [-0.4, -0.28, -0.16, -0.03], "900 K": [-0.64, -0.46, -0.28, -0.1]}, "conductivity_mass_in_electron_masses": {"300 K": [2.8, 2.8, 2.8, 3.1], "600 K": [4.2, 4.3, 4.3, 4.6], "900 K": [5.9, 5.9, 5.9, 6.3]}, "seebeck_mass_in_electron_masses": {"300 K": [7.6, 7.6, 7.5, 7.0], "600 K": [6.0, 6.0, 6.0, 5.7], "900 K": [5.1, 5.1, 5.1, 4.9]}, "highest_power_factor_over_relaxation_time_1e10_W_per_m_K2_s": {"300 K": 25, "600 K": 30, "900 K": 28}, "doping_at_that_power_factor_per_cm3": {"300 K": 8e+20, "600 K": 1e+21, "900 K": 1e+21}, "seebeck_coefficient_at_that_power_factor_microvolt_per_K": {"300 K": 184, "600 K": 220, "900 K": 251}, "gap_of_these_bands_eV": 3.86}, "ground_state": {"method": "r²SCAN", "program": "dft", "energy_above_hull_meV_per_atom": 1, "magnetic_order": "none"}, "notes_on_the_results": {"notes": ["The bands have a gap of 3.86 eV, against a gap of 3.91 eV without spin–orbit coupling.", "Within 0.3 eV of their top, the valence bands have maxima at a point near k = (0.22, 0.42, −0.21) (2 valleys), at Γ (one valley), at a point near k = (0.21, 0.5, −0.37) (2 valleys, 0.12 eV lower), at the zone-boundary point k = (0, 0.5, 0) (one valley, 0.12 eV lower) and further off at other points. Here k is in the reciprocal axes of the conventional cell. Valleys with a barrier of under 15 meV between them count as one. Where two bands cross, the interpolation can make the crossing look like a valley.", "The sums count the calculated bands' states within 1.2 eV of the band edges, with BoltzTraP2's limit on the Fermi function's argument (fd._FD_XMAX) set to 60. For the second set, our script finds the mean squared velocity at each energy in bins of 0.005 meV, on up to eight randomly shifted k-meshes.", "BoltzTraP2 interpolated the bands from 854 k-points that symmetry leaves distinct, and misses further points near the edges by about 1 meV. The crystal's lattice planes lie up to 8.2 Å apart, so each k-point near a band edge was put on a line of 12 across the zone, at right angles to those planes. As a check, the sums were repeated with lines of half as many, and with a Fourier series that is smoother from one line to the next, each time with other random shifts. That changes the given tables of Seebeck coefficients and conductivities by 5% or less, with a coefficient's size taken as at least 86 μV/K and at most 500.", "The highest power factor is sought among the dopings of 10¹⁷ to 10²¹ per cm³ that give the coefficient the carriers' own sign, and leave the Fermi level within 0.5 eV of the gap. At 600 and 900 K it is still rising at one of those limits.", "The remaining notes are on the crystal's structure and ground state.", "Learned potentials relaxed some other structures of this formula and put them higher, and DFT didn't calculate them, so one may still be lower."]}, "run_times": {"this_property": ["r²SCAN+SOC single point with band energies, 7 runs (26 atoms, 36 k-points): from 45 s (bands at 44 k-points) to 4.6 min (bands at 175 k-points) on 16 vCPUs, summing to 18 min.", "BoltzTraP2, band interpolation and Boltzmann transport, 3 runs (26 atoms, 24 bands): from 22 s to 23 s (both of those: 854 irreducible k-points) on 4 vCPUs (AMD EPYC), summing to 68 s.", "BoltzTraP2, band interpolation and search for valleys (26 atoms, 24 bands, 336 irreducible k-points): 3 s on 4 vCPUs (AMD EPYC).", "Together these used 4.9 vCPU-hours."]}}